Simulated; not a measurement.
{"formula": "C16H6O10Ti2", "space_group": "I4_122", "property": "spin–orbit splittings at the band edges", "method": {"name": "r²SCAN with spin–orbit coupling", "program": "dft", "known_error": "In our tests on 11 semiconductors with no atom heavier than tellurium, r²SCAN's split-off energies were typically 5% under the measured ones (in Carrier and Wei, arXiv:cond-mat/0403409), while its gaps are usually too narrow, and its spin splittings have had only one test against measurement (Sakano et al., arXiv:1205.3005)."}, "notes": ["The bands, and so the gap, were made self-consistent with spin–orbit coupling, with no atom moved.", "Coordinates of k are in the reciprocal axes of the conventional cell.", "The remaining notes are on the crystal's structure and ground state.", "The gap in r²SCAN+rVV10 is typically 20 to 30% too narrow, by our tests."], "structure": {"cell": {"a": 15.1, "c": 11.96}, "sites": [["Ti", "8e", 0.1974, 0.8026, 0], ["H", "8c", 0, 0, 0.113], ["H", "16g", 0.0689, 0.6246, 0.8282], ["C", "8c", 0, 0, 0.2034], ["C", "8c", 0, 0, 0.4385], ["C", "16g", 0.0391, 0.569, 0.8711], ["C", "16g", 0.0409, 0.5679, 0.9875], ["C", "16g", 0.0897, 0.6392, 0.0467], ["O", "8f", 0.7569, 0.25, 0.125], ["O", "16g", 0.1025, 0.7108, 0.9933], ["O", "16g", 0.1163, 0.6237, 0.1441]], "relaxed_in": "r²SCAN+rVV10", "starting_structure": "a measured one from the Crystallography Open Database"}, "values": {"r²SCAN_gap_without_the_coupling_eV": 2.65, "r²SCAN_gap_with_the_coupling_eV": 2.65, "valence_top_at": "zone-boundary point k = (1, 0, 0)", "conduction_bottom_at": "near k = (0.08, 0, 0.58)", "valence_spin_splitting_meV": 0, "valence_spin_splitting_coefficient_α_eV_Å": "under 0.05", "conduction_spin_splitting_meV": 5}, "ground_state": {"method": "r²SCAN+rVV10", "program": "dft", "energy_above_hull_meV_per_atom": 183, "magnetic_order": "none"}, "notes_on_the_results": {"notes": ["Without the coupling, neither edge is a threefold level that lies clear of the other bands, so no split-off energy is given.", "Spins at the valence edge: the band's two branches lie within 1 meV of each other. Near the zone-boundary point k = (1, 0, 0) they have no splitting that is linear in k, or one with a coefficient under 0.05 eV Å.", "Spins at the conduction edge: the band's two branches lie 4.9 meV apart. The edge lies 0.179 Å⁻¹ from the zone-boundary point k = (0.5, 0, 0.5), where time reversal makes them meet, and 8.3 meV lower than the band there. That is more than the splitting, so the edge has been moved by something else, and no linear coefficient describes it. Close to that point the band's branches part by 2αk, with α of 0.06 eV Å roughly along [1 0 −2] and next to nothing across it, which doesn't count as the edge's."]}, "run_times": {"this_property": ["r²SCAN single point (68 atoms, 2×2×2 k-mesh): 27 s on 4 vCPUs (AMD EPYC).", "r²SCAN single point (68 atoms, 32 k-points): 14 s on 16 vCPUs (AMD EPYC).", "r²SCAN single point with band energies, 3 runs (68 atoms, 2×2×2 k-mesh): from 23 s (bands at 11 k-points) to 40 s (bands at 22 k-points) on 16 vCPUs (AMD EPYC), summing to 95 s.", "r²SCAN+SOC single point with band energies (68 atoms, 2×2×2 k-mesh, with a search for the band edges over many further k-points): 4.1 min on 16 vCPUs (AMD EPYC).", "Together these used 97 vCPU-minutes."]}}